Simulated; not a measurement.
{"formula": "Th2Co17", "space_group": "R-3m", "property": "orbital make-up of the electronic states", "method": {"name": "r²SCAN, with Löwdin's projections of the states", "program": "our DFT code", "known_error": "In our tests on 61 crystals, our DFT code and VASP agreed within 0.05 eV on a centre and 1 point on a share nine times in ten, but another choice of orbitals often changes a share by 10 to 60% of itself, and typically moves a centre by 0.1 eV, or by 0.3 for an early metal's d and 0.7 for a metal's p."}, "notes": ["Our DFT code projects the states on free atoms' orbitals, made orthogonal by Löwdin's method, and our own script averages over energy, so counts and shares are approximate.", "A shell's centre is the mean energy of the middle 80% of its filled states, over all its element's atoms, and its marks are the means around their 10% and 90% points. Its count includes its share of the bonds, so a formally empty shell has one too.", "Energies are from the Fermi level, and states are counted down to −12 eV, or −17 for Th 6d. A shell may have gaps between its marks, so its centre is a mean and needn't be a level. Weight in a distant band can pull a mark far out, and the centre too.", "Densities of states are of both spins, and are converged to about 5%, except beside narrow peaks and in dips. Those at the Fermi level are averaged over about 0.1 eV, so beside a steep edge they take in its tail.", "The rest of the states lies in shells that aren't named, such as most elements' outer s, or in no orbital, as between the atoms. Most metals' empty p shells aren't projected on, so their neighbours' counts and shares take in part of that weight.", "The d shell of Th is wide enough to take in part of the neighbours' states, so its weight in the filled states and at the Fermi level can be too high.", "The f shell of Th is empty in the free atom, so its count is mixed in from other states, and its weight in the filled states and at the Fermi level depends much on the projection.", "These states are calculated without spin–orbit coupling, which would split Th 5f and Th 6d.", "The remaining notes are on the crystal's structure and ground state.", "r²SCAN can give a metal moments that are too large, or that the real one lacks, and can choose the wrong order."], "structure": {"cell": {"a": 8.338, "c": 12.183}, "sites": [["Th", "6c", 0, 0, 0.3431], ["Co", "6c", 0, 0, 0.095], ["Co", "9d", 0.5, 0, 0.5], ["Co", "18f", 0.2813, 0, 0], ["Co", "18h", 0.1648, 0.8352, 0.1787]], "relaxed_in": "r²SCAN", "starting_structure": "a calculated one from the Materials Project"}, "values": {"filled_shells": {"Th 6d": {"electrons_per_atom": 3.2, "centre_eV": -3.04, "lower_mark_eV": -5.5, "upper_mark_eV": -0.8}, "Th 5f": {"electrons_per_atom": 0.7, "centre_eV": -1.82, "lower_mark_eV": -4.1, "upper_mark_eV": -0.3}, "Co 3d": {"electrons_per_atom": 7.8, "centre_eV": -2.69, "lower_mark_eV": -4.7, "upper_mark_eV": -0.8}}, "states_at_the_fermi_level_per_eV_per_atom": 1.02, "mean_states_per_eV_per_atom_in_ranges_from_the_fermi_level": {"−1.5 to 0 eV": 1.03, "−0.3 to 0 eV": 1.14, "0 to 0.3 eV": 0.88, "0 to 1.5 eV": 1.1}, "shares_at_the_fermi_level_percent": {"Co 3d": 83, "Th 6d": 4, "Th 5f": 3, "the rest": 9}, "states_at_the_fermi_level_per_eV_per_atom_of_its_element": {"Th 6d": 0.43, "Th 5f": 0.27, "Co 3d": 0.95}}, "ground_state": {"method": "r²SCAN", "program": "our DFT code", "energy_above_hull_meV_per_atom": 0, "magnetic_order": "ferromagnetic"}, "notes_on_the_results": {"notes": ["Within 1.5 eV of the Fermi level the density of states, per eV and atom and averaged over about 0.1 eV, is highest (1.58) at the lower end of that range. Within 1.5 eV of the Fermi level it is lowest (0.81) at −0.70 eV."]}, "run_times": {"this_property": ["Our DFT code, r²SCAN single point with density of states (19 atoms, 6×6×6 k-mesh, 11×11×11 k-mesh for the density of states, spin-polarised): 2.2 min on 16 vCPUs (AMD EPYC)."]}}